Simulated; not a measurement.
{"formula": "CsGdS4", "space_group": "P4/nbm", "property": "Mössbauer parameters", "of": {"nucleus": "155Gd"}, "method": {"name": "r²SCAN+rVV10", "program": "dft", "known_error": "In our tests its isomer shifts missed 17 measured ones by 0.02 mm/s on average, of a range of 0.7."}, "notes": ["The parameters are for atoms at rest. Velocities are for the γ ray of 86.5 keV. The coupling is eQVzz, for the ground level's tabulated quadrupole moment Q of +1270 mb (Stone, IAEA, INDC(NDS)-0833, 2021).", "The isomer shift is against a source in SmPd₃, from the density at the nucleus by a straight line that is fitted to the measured shifts of 17 sites. Thirteen of those sites are in closely related silicides, and none is in an oxide. In our tests on three metals, Vzz was 0.4 to 1.6 times the measured one.", "Spin–orbit coupling is left out, which can move the gradients at and beside Gd. In our tests it moved some heavy elements' by next to nothing, and Bi's in Bi₂Se₃ by over half.", "The gradients are those of the magnetic state, whose order, uneven filling of the orbitals or slight distortion can give a site a gradient or an asymmetry that the structure's symmetry forbids.", "The remaining notes are on the crystal's structure and ground state.", "The gap in r²SCAN+rVV10 is typically 20 to 30% too narrow, by our tests.", "r²SCAN+rVV10 can choose the wrong magnetic order, or give one to a crystal that really has none."], "values": {"sites": {"Gd": {"isomer_shift_mm_per_s": 0.57, "quadrupole_coupling_mm_per_s": 1.66, "Vzz_1e21_V_per_m2": 3.77, "asymmetry": 0, "Vzz_axis": "along c"}}}, "structure": {"origin_choice": 2, "cell": {"a": 5.98, "c": 8.596}, "sites": [["Cs", "2a", 0.25, 0.25, 0], ["Gd", "2b", 0.25, 0.25, 0.5], ["S", "8m", 0.1256, 0.8744, 0.3103]], "relaxed_in": "r²SCAN+rVV10", "starting_structure": "a calculated one, made by putting other elements into a structure from the Materials Project or the Crystallography Open Database and relaxing it with the learned potential PET-OMat"}, "ground_state": {"method": "r²SCAN+rVV10", "program": "dft", "energy_above_hull_meV_per_atom": 6, "magnetic_order": "antiferromagnetic"}, "notes_on_the_results": {"notes": ["No hyperfine field is given, since in our tests at Eu and Gd its contact part was 3 to 8 times the whole measured field."]}, "run_times": {"this_property": ["r²SCAN+rVV10 single point with electric field gradients (12 atoms, 150 k-points, spin-polarised): 49 s on 16 vCPUs (Intel Xeon)."]}}